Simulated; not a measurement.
{"formula": "KEuP3O9", "space_group": "P-6c2", "property": "Bader charges", "method": {"name": "r²SCAN, with Bader's analysis of the density", "program": "our DFT code", "known_error": "In our tests on over 100 crystals, our DFT code's and VASP's mean charges of an element differed by 0.01 e in the median, and by about 0.3 e at most, in perchlorates, where our DFT code's match a calculation with all the electrons."}, "notes": ["Sites are numbered by element in the order of the structure's list, and are given only where an element's atoms differ by 0.05 e or more.", "A Bader charge is not an oxidation state: in a salt it's usually smaller, and in an alloy it also counts how the atoms share the space.", "Our own script averages the atoms' charges, and gives any maximum of the density on a bond between two like atoms of a non-metal or metalloid to those atoms.", "The remaining notes are on the crystal's structure and ground state.", "r²SCAN can make the volume of a compound of divalent Eu 5% too small.", "r²SCAN puts europium's filled 4f states too high, so the real gap may be much wider than r²SCAN's.", "r²SCAN can choose the wrong magnetic order, or give one to a crystal that really has none."], "caution": "The crystal's structure or ground state is in some doubt; see the notes after the results.", "values": {"mean_charges_e": {"K": 0.9, "Eu": 1.7, "P": 3.87, "O": -1.58}, "charges_of_unlike_sites_e": {"O1": -1.62, "O2": -1.56}, "mean_basin_volumes_Å3": {"K": 21.0, "Eu": 19.6, "P": 3.0, "O": 18.3}}, "structure": {"cell": {"a": 6.933, "c": 10.7}, "sites": [["K", "2a", 0, 0, 0], ["Eu", "2c", "1/3", "2/3", 0], ["P", "6k", 0.4304, 0.0746, 0.25], ["O", "6k", 0.449, 0.3142, 0.25], ["O", "12l", 0.0401, 0.3649, 0.1306]], "relaxed_in": "r²SCAN", "starting_structure": "a guess, made by putting other elements into another crystal's structure, and relaxing or resizing it with learned potentials"}, "ground_state": {"method": "r²SCAN", "program": "our DFT code", "energy_above_hull_meV_per_atom": 38, "magnetic_order": "ferromagnetic", "kind_of_order_is_decided_in_this_method": false}, "notes_on_the_results": {"notes": ["The basins leave out 4% of the cell, where the density is under 0.001 electrons per bohr³.", "The remaining notes are on the crystal's structure and ground state.", "Going by its formulas, the lowest mixture of competing phases holds more trivalent Eu than the crystal does. r²SCAN binds that ion too weakly, and so puts the crystal too low against that mixture.", "The magnetic order is undecided, since the lowest states are too close to rank with confidence.", "The gap depends on the order: in r²SCAN and on the same k-points, another state, with opposed spins and no net moment, has a gap that is 0.07 eV wider."]}, "run_times": {"this_property": ["Our DFT code, r²SCAN single point with Bader charges (28 atoms, 108 k-points, spin-polarised): 32 s on 16 vCPUs (AMD EPYC)."]}}